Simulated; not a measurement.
{"formula": "MgHgTe2", "space_group": "I-42d", "property": "phonon spectrum", "method": {"name": "harmonic phonons by finite displacements in r²SCAN+rVV10", "program": "The DFT code for the forces and phonopy 4.13 for the interpolation, with our own scripts for the force constants and sums", "known_error": "In our tests of r²SCAN on insulators without moments, the highest optical frequency at Γ, without any longitudinal shift, was typically 1.3% from the measured one (91 crystals) and the entropy at 298 K 1.2% (62), with nine in ten within about 6 and 4%, but one soft polar mode was 30% too low."}, "notes": ["The force constants are from frozen waves at 4 distinct wavevectors, on a superlattice that is at least 12 Å across.", "The LO–TO splitting is from Born charges and ε∞ found by perturbation theory with r²SCAN.", "The optical frequencies at Γ are without the shift of the longitudinal modes.", "The sums over the modes are given whether or not the crystal survives to each temperature, and leave out anharmonicity and thermal expansion.", "An instability between the calculated wavevectors could be missed, as could a weak one to a uniform strain.", "The Debye temperature is that of a Debye spectrum with the same mean frequency, and can lie far from the usual one, which rests on the sound waves.", "The dispersion's lines are in the reciprocal axes of the conventional cell, and run from Γ up to the wave that doubles the primitive cell. A point with * is interpolated, which is least sure for the lowest branches, and can make a real mode imaginary. At ζ = 0 the longitudinal modes have their shift for that direction.", "Wavevectors q are in the reciprocal axes of the conventional cell.", "The values leave out spin–orbit coupling.", "The remaining notes are on the crystal's structure and ground state.", "The gap in r²SCAN+rVV10 is typically 20 to 30% too narrow, by our tests.", "With spin–orbit coupling a gap in r²SCAN+rVV10 is usually too narrow, so it needn't be nearer the real one than the gap without."], "values": {"has_imaginary_modes": false, "highest_frequency_cm-1": 269, "optical_frequencies_at_gamma_cm-1": [23, 23, 37, 38, 54, 54, 107, 107, 119, 119, 125, 127, 127, 128, 128, 242, 242, 248, 248, 251, 261], "highest_longitudinal_frequency_at_gamma_cm-1": 269, "frequencies_at_zone_boundary_cm-1": {"q = (0, 0, 1)": [17, 17, 29, 29, 30, 30, 47, 47, 81, 81, 112, 112, 125, 125, 126, 126, 132, 132, 240, 240, 256, 256, 263, 263], "q = (1/2, 1/2, 0)": [20, 20, 24, 24, 33, 33, 51, 51, 90, 90, 106, 106, 122, 122, 126, 126, 134, 134, 246, 246, 248, 248, 262, 262], "q = (1/2, 0, 1/2)": [22, 24, 28, 37, 37, 43, 52, 58, 76, 90, 109, 109, 120, 121, 128, 129, 131, 132, 242, 248, 249, 249, 251, 264]}, "dispersion_cm-1": {"(ζ, 0, 0)": {"ζ = 0": [0, 0, 0, 23, 24, 37, 38, 54, 57, 107, 114, 119, 119, 125, 127, 127, 128, 132, 242, 242, 248, 251, 261, 269], "ζ = 1/4*": [18, 21, 25, 29, 34, 37, 40, 55, 59, 103, 107, 120, 121, 122, 125, 127, 131, 132, 242, 244, 248, 250, 256, 268], "ζ = 1/2*": [20, 27, 29, 30, 38, 46, 50, 58, 74, 95, 101, 116, 119, 120, 127, 130, 131, 132, 242, 248, 249, 250, 251, 264], "ζ = 3/4*": [20, 23, 30, 30, 34, 41, 47, 54, 83, 85, 106, 114, 122, 123, 126, 130, 131, 131, 241, 244, 253, 256, 257, 261], "ζ = 1": [17, 17, 29, 29, 30, 30, 47, 47, 81, 81, 112, 112, 125, 125, 126, 126, 132, 132, 240, 240, 256, 256, 263, 263]}, "(ζ, ζ, 0)": {"ζ = 0": [0, 0, 0, 23, 24, 37, 38, 54, 57, 107, 114, 119, 119, 125, 127, 127, 128, 132, 242, 242, 248, 251, 261, 269], "ζ = 1/8*": [11, 17, 24, 26, 28, 36, 38, 55, 56, 105, 109, 119, 123, 123, 125, 125, 131, 133, 242, 243, 249, 250, 259, 268], "ζ = 1/4*": [19, 23, 25, 28, 34, 40, 45, 57, 63, 100, 105, 115, 122, 123, 126, 127, 132, 133, 243, 244, 250, 251, 256, 264], "ζ = 3/8*": [19, 22, 26, 27, 31, 37, 51, 53, 78, 97, 105, 108, 121, 122, 127, 129, 132, 133, 243, 246, 250, 250, 260, 261], "ζ = 1/2": [20, 20, 24, 24, 33, 33, 51, 51, 90, 90, 106, 106, 122, 122, 126, 126, 134, 134, 246, 246, 248, 248, 262, 262]}, "(0, 0, ζ)": {"ζ = 0": [0, 0, 0, 23, 23, 38, 43, 54, 54, 107, 107, 119, 119, 125, 127, 128, 128, 137, 242, 242, 248, 248, 261, 268], "ζ = 1/4*": [10, 10, 18, 23, 23, 37, 43, 53, 53, 108, 108, 116, 120, 122, 128, 128, 131, 137, 241, 241, 250, 250, 261, 267], "ζ = 1/2*": [18, 18, 24, 24, 29, 34, 50, 50, 50, 107, 109, 109, 122, 123, 127, 127, 133, 135, 241, 241, 252, 252, 262, 266], "ζ = 3/4*": [18, 18, 28, 28, 30, 30, 48, 48, 65, 95, 111, 111, 125, 125, 125, 125, 132, 133, 240, 240, 255, 255, 262, 265], "ζ = 1": [17, 17, 29, 29, 30, 30, 47, 47, 81, 81, 112, 112, 125, 125, 126, 126, 132, 132, 240, 240, 256, 256, 263, 263]}}, "density_of_states": {"bin_width_cm-1": 20, "percent_of_modes": [2, 22, 10, 2, 5, 10, 24, 0, 0, 0, 0, 0, 20, 5]}, "mean_frequency_cm-1": 122, "mean_frequency_by_element_cm-1": {"Mg": 228, "Hg": 58, "Te": 101}, "debye_temperature_of_the_mean_frequency_K": 234, "widest_gap_cm-1": 103, "branch_groups": [{"branches": 18, "range_cm-1": [0, 137], "kinetic_energy_percent": {"Te": 63, "Hg": 33}}, {"branches": 6, "range_cm-1": [240, 269], "kinetic_energy_percent": {"Mg": 88, "Te": 12}}], "zero_point_energy_meV_per_atom": 22.7, "vibrational_free_energy_meV_per_atom": {"50 K": 20, "100 K": 11, "200 K": -20, "298 K": -62, "600 K": -235, "1000 K": -525}, "vibrational_entropy_J_per_K_mol_atoms": {"50 K": 11.2, "100 K": 22.0, "200 K": 36.6, "298 K": 46.0, "600 K": 63.1, "1000 K": 75.7}, "isochoric_heat_capacity_J_per_K_mol_atoms": {"50 K": 12.4, "100 K": 18.7, "200 K": 22.9, "298 K": 23.9, "600 K": 24.7, "1000 K": 24.8}, "isochoric_specific_heat_at_298_K_J_per_g_K": 0.199, "mean_on_site_force_constant_N_per_m": {"Mg": 80, "Hg": 62, "Te": 99}, "rms_displacement_along_one_axis_at_298_K_Å": {"Mg": 0.15, "Hg": 0.19, "Te": 0.141}, "rms_displacement_along_one_axis_at_0_K_Å": {"Mg": 0.064, "Hg": 0.048, "Te": 0.044}, "rms_displacement_by_axis_at_298_K_Å": {"Mg": {"c": 0.15, "perpendicular to c": 0.15}, "Hg": {"c": 0.183, "perpendicular to c": 0.193}, "Te": {"c": 0.14, "perpendicular to c": 0.141}}}, "structure": {"cell": {"a": 6.464, "c": 13.029}, "sites": [["Mg", "4a", 0, 0, 0], ["Hg", "4b", 0, 0, 0.5], ["Te", "8d", 0.2431, 0.25, 0.125]], "relaxed_in": "r²SCAN+rVV10", "starting_structure": "a calculated one from the Alexandria database"}, "ground_state": {"method": "r²SCAN+rVV10", "program": "dft", "energy_above_hull_meV_per_atom": 15, "magnetic_order": "none"}, "notes_on_the_results": {"notes": ["The zone's boundary is listed only where a wave doubles the cell. The softest mode there has 76% of its kinetic energy on Hg and 24% on Te, and moves the atoms mostly perpendicular to c. Hg moves furthest."]}, "run_times": {"this_property": ["r²SCAN+rVV10 single point (8 atoms, 128 k-points): 19 s on 4 vCPUs (AMD EPYC).", "r²SCAN+rVV10 single point, 31 runs: from 10 s (8 atoms, 128 k-points) to 32 s (16 atoms, 64 k-points) on 16 vCPUs (AMD EPYC), summing to 12 min.", "r²SCAN DFPT permittivity and Born charges with their ground state (8 atoms, 75 k-points, further k-points of its own for the field's response): 27 s on 16 vCPUs (AMD EPYC).", "phonopy, phonon spectrum and thermal properties from given force constants (8 atoms): 2 s on 4 vCPUs (AMD EPYC).", "phonopy, phonon density of states from given force constants (8 atoms): 2 s on 4 vCPUs (AMD EPYC).", "phonopy, phonon dispersion from given force constants (8 atoms): 2 s on 4 vCPUs (AMD EPYC).", "Together these used 3.3 vCPU-hours."]}}